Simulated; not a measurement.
{"formula": "K2BaRuO4", "space_group": "I-4m2", "property": "effective masses", "method": {"name": "r²SCAN without spin–orbit coupling or phonons, as the bare bands' conductivity masses, averaged over each edge's carriers at 300 K", "program": "The DFT code and BoltzTraP2 26.3.1", "known_error": "We have no test on magnets or on bands as narrow as its holes', whose masses depend strongly on the functional, and whose real carriers often hop as small polarons."}, "notes": ["A carrier's mass is the harmonic mean over directions.", "The distance to the next band is the least at one k-point, among the states within 0.1 eV of the edge.", "A density-of-states mass is that of one band with both spins which would hold as many carriers.", "The moments are held in their order, which a real crystal may have lost at 300 K. Another order, even of nearly the same energy, can halve or double a heavy mass.", "Coordinates of k are in the reciprocal axes of the conventional cell.", "The remaining notes are on the crystal's structure and ground state.", "r²SCAN can choose the wrong magnetic order, or give one to a crystal that really has none."], "caution": "Some of these results are doubtful; see the notes after them.", "structure": {"cell": {"a": 6.279, "c": 7.07}, "sites": [["K", "2a", 0, 0, 0], ["K", "2c", 0, 0.5, 0.25], ["Ba", "2b", 0, 0, 0.5], ["Ru", "2d", 0, 0.5, 0.75], ["O", "8h", 0.2882, 0.7882, 0.25]], "relaxed_in": "r²SCAN", "starting_structure": "a calculated one from the Alexandria database"}, "values": {"electron_mass_mₑ": 1.4, "electron_masses_by_direction_mₑ": {"in the ab plane": 1.2, "along c": 2.2}, "electron_density_of_states_mass_mₑ": 0.87, "effective_density_of_conduction_states_at_300_K_per_cm3": 2e+19, "conduction_bottom_at": "zone-boundary point k = (0, 0, 1)", "distance_to_the_next_conduction_band_of_its_spin_eV": 4.26, "distance_to_the_conduction_bottom_of_the_other_spin_eV": 0.7, "hole_mass_mₑ": 7.1, "hole_masses_by_direction_mₑ": {"in the ab plane": 10, "along c": 4.4}, "hole_density_of_states_mass_mₑ": 8.3, "effective_density_of_valence_states_at_300_K_per_cm3": 6e+20, "valence_top_at": "zone-boundary point k = (0.5, 0.5, 0)", "distance_to_the_next_valence_band_of_its_spin_eV": 0.0, "distance_to_the_valence_top_of_the_other_spin_eV": 0.67}, "ground_state": {"method": "r²SCAN", "program": "dft", "energy_above_hull_meV_per_atom": 52, "magnetic_order": "ferromagnetic"}, "notes_on_the_results": {"notes": ["The gap of these bands, 0.17 eV, is well under HSE06's, 1.48, but HSE06 can overstate the gaps of such compounds, so either may be the nearer.", "The real crystal may be a metal, without these band edges.", "The remaining notes are on the crystal's structure and ground state.", "Without a U, the gap in r²SCAN of a compound with moments on an open d shell can be several times too narrow.", "The ground state leaves out spin–orbit coupling, which is strong on Ru, and can change or remove the moments, and with them the order and any gap."]}, "run_times": {"this_property": ["r²SCAN single point with band energies, 2 runs (8 atoms, 432 k-points, spin-polarised): 24 s (bands at 1 k-point) and 26 s (bands at 46 k-points) on 4 vCPUs (Intel Xeon).", "r²SCAN single point with band energies, 4 runs (8 atoms, 432 k-points, spin-polarised): from 26 s to 44 s (both of those: bands at 320 k-points) on 16 vCPUs (Intel Xeon), summing to 2.3 min.", "BoltzTraP2, band interpolation and Boltzmann transport (8 atoms, 3 bands, 355 irreducible k-points): 7 s on 4 vCPUs (AMD EPYC).", "Together these used 41 vCPU-minutes."]}}